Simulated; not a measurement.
{"formula": "Nb6P2N", "space_group": "C2/m", "property": "plasma frequency and Fermi velocity", "method": {"name": "r²SCAN", "program": "The DFT code and BoltzTraP2 26.3.1", "known_error": "In our tests on 28 metals, its plasma frequencies missed the measured ones by 13% in the median and were mostly too high, most of all in the magnets Fe and FeSn, at 1.7 and 2.6 times the measured."}, "notes": ["BoltzTraP2 interpolated the bands from 2998 irreducible k-points. The sums over the Fermi surface are at 300 K, without spin–orbit coupling. The plasma frequency is Drude's, unscreened. All electrons are taken to have one mean free path λ, which isn't calculated. Correlations that make electrons heavier are left out."], "values": {"plasma_frequency_eV": 4.06, "rms_fermi_velocity_1e5_m_per_s": 4.55, "resistivity_times_mean_free_path_1e-16_ohm_m2": 14.4, "lowest_plasma_frequency_eV": 3.81, "highest_plasma_frequency_eV": 4.34, "resistivity_times_mean_free_path_along_best_axis_1e-16_ohm_m2": 12.7, "resistivity_times_mean_free_path_along_worst_axis_1e-16_ohm_m2": 16.8}, "structure": {"cell": {"a": 10.411, "b": 3.353, "c": 7.759, "beta": 91.35}, "sites": [["Nb", "4i", 0.0467, 0, 0.7265], ["Nb", "4i", 0.3521, 0, 0.5654], ["Nb", "4i", 0.3694, 0, 0.9497], ["P", "4i", 0.2619, 0, 0.2459], ["N", "2a", 0, 0, 0]], "relaxed_in": "r²SCAN", "starting_structure": "a calculated one from the Alexandria database"}, "ground_state": {"method": "r²SCAN", "program": "dft", "energy_above_hull_meV_per_atom": 67, "magnetic_order": "none"}, "notes_on_the_results": {"notes": ["The plasma frequency is 4.34 eV at 7° from c, 4.00 along b and 3.81 at 7° from the normal to the bc plane, with a root mean square of 4.06. On their own k-mesh, these sums have 0.46 states per eV and atom at the Fermi level.", "The resistivity times λ is 12.7 × 10⁻¹⁶ Ω m² at 11° from c, 14.2 along b and 16.8 at 11° from the normal to the bc plane, with a harmonic mean of 14.4."]}, "run_times": {"this_property": ["r²SCAN single point with band energies, 8 runs (9 atoms, 324 k-points): from 6 s (bands at 157 k-points) to 26 s (bands at 1,499 k-points) on 16 vCPUs, summing to 2.0 min.", "BoltzTraP2, band interpolation and Boltzmann transport, 4 runs (9 atoms, 7 bands): from 5 s (157 irreducible k-points) to 65 s (2,998 irreducible k-points) on 4 vCPUs (AMD EPYC), summing to 85 s.", "Together these used 38 vCPU-minutes."]}}